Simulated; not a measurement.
{"formula": "V5Ga2C3", "space_group": "R-3m", "property": "electric field gradients and quadrupole couplings", "method": {"name": "r²SCAN", "program": "dft", "known_error": "In our tests on 74 crystals, 83 quadrupole couplings of various elements lay typically 10% from the measured ones, and within 25% four times in five, though small ones can be far off."}, "notes": ["The gradients are for atoms at rest. Vzz is the tensor's principal value of largest size. A coupling is the size of eQVzz/h, for the isotope's tabulated quadrupole moment Q (Stone, IAEA, INDC(NDS)-0833, 2021). A site's number counts its element's sites in the structure's order."], "values": {"sites": {"V1": {"Vzz_1e21_V_per_m2": -1.06, "asymmetry": 0.0, "isotope": "51V", "quadrupole_coupling_size_MHz": 1.33, "highest_NQR_line_MHz": 0.285}, "V2": {"Vzz_1e21_V_per_m2": 1.33, "asymmetry": 0.0, "isotope": "51V", "quadrupole_coupling_size_MHz": 1.67, "highest_NQR_line_MHz": 0.357}, "V3": {"Vzz_1e21_V_per_m2": 1.44, "asymmetry": 0.0, "isotope": "51V", "quadrupole_coupling_size_MHz": 1.81, "highest_NQR_line_MHz": 0.387}, "Ga": {"Vzz_1e21_V_per_m2": -12.7, "asymmetry": 0.0, "Vzz_axis": "along c", "isotope": "69Ga", "quadrupole_coupling_size_MHz": 52.4, "highest_NQR_line_MHz": 26.2}, "C1": {"Vzz_1e21_V_per_m2": 0.11, "asymmetry": 0.0}, "C2": {"Vzz_1e21_V_per_m2": 0.23, "asymmetry": 0.0}}}, "structure": {"cell": {"a": 2.919, "c": 45.544}, "sites": [["V", "3a", 0, 0, 0], ["V", "6c", 0, 0, 0.1908], ["V", "6c", 0, 0, 0.2831], ["Ga", "6c", 0, 0, 0.0965], ["C", "3b", 0, 0, 0.5], ["C", "6c", 0, 0, 0.3604]], "relaxed_in": "r²SCAN", "starting_structure": "a calculated one, made by putting other elements into a structure from the Materials Project or the Crystallography Open Database and relaxing it with the learned potential PET-OMat"}, "ground_state": {"method": "r²SCAN", "program": "dft", "energy_above_hull_meV_per_atom": 0, "magnetic_order": "none"}, "notes_on_the_results": {"notes": ["By Löwdin's projections, Ga's p orbital along the axis of Vzz holds 1.02 electrons, and the two across it 0.68 each on average. These counts move charge from anions to cations, so they compare only between sites with like neighbours, and to about 0.03 electron. In our tests such counts followed large changes of a gradient, but not always those of about 10%.", "At V1, V2, V3, C1 and C2, a coarser mesh of k-points may change the gradient by up to a quarter, or by 0.04 × 10²¹ V/m² where it is small."]}, "run_times": {"this_property": ["r²SCAN single point with electric field gradients, 2 runs (10 atoms): 12 s (1,936 k-points) and 13 s (4,096 k-points) on 16 vCPUs (AMD EPYC).", "r²SCAN single point (10 atoms, 1,058 k-points): 26 s on 4 vCPUs (AMD EPYC).", "Together these used 8.4 vCPU-minutes."]}}